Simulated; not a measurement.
{"formula": "Os3AlSi2", "space_group": "P4/mmm", "property": "relaxed structure and formation energy", "method": {"name": "r²SCAN", "program": "our DFT code", "known_error": "On alloys and other crystals with few anions or none in our tests, it missed measured formation enthalpies by 0.05 eV per atom and volumes by 1.5% on average. Its competing phases and elements may have used any of our builds. Put on one zero, their energies agreed within 0.13 meV per atom in nine of ten, but about one magnetic run in fifty ended in another state."}, "notes": ["A learned potential took the relaxation's first steps, and DFT finished it. No distortion of lower symmetry was looked for, except any that an order of spins or orbitals brings, so the crystal may be unstable against one.", "The values with spin–orbit coupling rest on a further run, with no atom moved. All the others leave it out. In our tests on six compounds, our DFT code and VASP differed by 0.01 eV per atom on average in the coupling's effect on the formation energy.", "The hull is built from a list of measured and predicted phases of these elements, in the same method. Most of those were relaxed by a learned potential and then loosely by DFT, which in a few left the potential's cell as it was.", "In our tests the cohesive energies of 22 transition metals missed by 0.4 eV per atom on average, and a compound carries its elements' errors in proportion.", "The states at the Fermi level are averaged over about 0.1 eV.", "A label such as Os1 counts that element's sites, in the structure's order.", "The formation energy is relative to hcp Os, fcc Al and diamond Si.", "Our list of phases has no other structure of this formula, so none was compared."], "values": {"formation_energy_eV_per_atom": -0.432, "energy_above_hull_meV_per_atom": 0, "cohesive_energy_eV_per_atom": 6.65, "band_gap_eV": 0.0, "states_at_fermi_level_per_eV_per_atom": 0.36, "unenhanced_sommerfeld_coefficient_mJ_per_K2_per_mol_of_atoms": 0.84, "density_g_per_cm3": 14.05, "volume_Å3_per_atom": 12.88, "magnetic_order": "none", "formation_energy_with_spin_orbit_eV_per_atom": -0.403, "band_gap_with_spin_orbit_eV": 0.0, "states_at_fermi_level_with_spin_orbit_per_eV_per_atom": 0.39, "dimensions_of_bonding": 3, "is_polar": false, "nearest_neighbours_Å": {"Os–Si": 2.49, "Os–Al": 2.61}, "neighbours": {"Os1": "8 Si at 2.57 Å and 6 Os (2 at 2.88 and 4 at 2.95 Å)", "Os2": "4 Si at 2.49 Å, 4 Al at 2.61 Å and 6 Os (1 at 2.88, 4 at 2.95 and 1 at 3.14 Å)", "Al": "8 Os at 2.61 Å, 2 Si at 2.94 Å and 4 Al at 2.95 Å", "Si": "8 Os (4 at 2.49 and 4 at 2.57 Å), 1 Al at 2.94 Å and 5 Si (4 at 2.95 and 1 at 3.02 Å)"}, "lowest_mixture_of_other_formulas": [{"formula": "Os4AlSi3", "space_group": "P4/mmm", "share_of_atoms": 0.667, "formation_energy_eV_per_atom": -0.417, "structure_is_by_analogy": true}, {"formula": "Os2AlSi", "space_group": "P4/mmm", "share_of_atoms": 0.333, "formation_energy_eV_per_atom": -0.457, "structure_is_from": "OQMD"}], "energy_above_that_mixture_meV_per_atom": -1}, "structure": {"cell": {"a": 2.947, "c": 8.9}, "sites": [["Os", "1a", 0, 0, 0], ["Os", "2g", 0, 0, 0.3237], ["Al", "1d", 0.5, 0.5, 0.5], ["Si", "2h", 0.5, 0.5, 0.1696]], "relaxed_in": "r²SCAN", "before_relaxation": {"source": "a calculated one from the Alexandria database", "space_group": "P4/mmm", "cell": {"a": 2.975, "c": 8.922}, "sites": [["Os", "1a", 0, 0, 0], ["Os", "2g", 0, 0, 0.3244], ["Al", "1d", 0.5, 0.5, 0.5], ["Si", "2h", 0.5, 0.5, 0.1695]]}}, "notes_on_the_results": {"notes": ["The relaxed crystal is itself among the listed phases, one from Alexandria.", "No lower state came from starting with parallel spins."]}, "run_times": {"relaxation_and_ground_state": ["The learned potential PET-MAD, first guess at the structure, which DFT may not use (6 atoms): 13 s on 4 vCPUs (AMD EPYC).", "Our DFT code, r²SCAN single point, 5 runs (6 atoms): from 4 s (392 k-points, light settings) to 10 s (1,152 k-points) on 4 vCPUs (Intel Xeon), summing to 35 s.", "Our DFT code, r²SCAN relaxation (6 atoms, 486 k-points, 5 steps): 3 s on one H100 GPU.", "Our DFT code, r²SCAN relaxation (6 atoms, 1,152 k-points, 3 steps): 10 s on 4 vCPUs (Intel Xeon 6975P-C).", "Our DFT code, r²SCAN single point with band energies (6 atoms, 588 k-points, bands at 256 k-points): 5 s on 16 vCPUs (AMD EPYC).", "Our DFT code, r²SCAN single point with density of states (6 atoms, 288 k-points, 2,304-point k-mesh for the density of states): 13 s on 4 vCPUs (AMD EPYC).", "Our DFT code, r²SCAN+SOC single point with density of states (6 atoms, 288 k-points, 2,304-point k-mesh for the density of states): 7 s on 16 vCPUs (AMD EPYC).", "Together these used 7.9 vCPU-minutes and 3 s of an H100."]}}